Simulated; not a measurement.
{"formula": "ScAlSe3", "space_group": "Ama2", "property": "relaxed structure and formation energy", "method": {"name": "r²SCAN+rVV10", "program": "dft", "known_error": "On layered crystals in our tests, it missed measured formation enthalpies by 0.08 eV per atom and volumes by 1.9% on average. Its competing phases and elements may have used any of our builds. Put on one zero, their energies agreed within 0.13 meV per atom in nine of ten, but about one magnetic run in fifty ended in another state."}, "notes": ["A learned potential took the relaxation's first steps, and DFT finished it. No distortion of lower symmetry was looked for, except any that an order of spins or orbitals brings, so the crystal may be unstable against one.", "The hull is built from a list of measured and predicted phases of these elements, in the same method. Most of those were relaxed by a learned potential and then loosely by DFT, which in a few left the potential's cell as it was.", "In our tests the cohesive energies of 22 transition metals missed by 0.4 eV per atom on average, and a compound carries its elements' errors in proportion.", "A label such as Se1 counts that element's sites, in the structure's order.", "The formation energy is relative to hcp Sc (ferromagnetic in r²SCAN+rVV10, unlike the real metal; the moments lower that metal by about 40 meV per Sc atom), fcc Al and trigonal Se.", "The gap in r²SCAN+rVV10 is typically 20 to 30% too narrow, by our tests."], "caution": "Some of these results are doubtful; see the notes after them.", "structure": {"cell": {"a": 3.863, "b": 21.444, "c": 6.375}, "sites": [["Sc", "4b", 0.25, 0.1714, 0], ["Al", "4b", 0.25, 0.3751, 0.0724], ["Se", "4b", 0.25, 0.0747, 0.7225], ["Se", "4b", 0.25, 0.2754, 0.2504], ["Se", "4b", 0.25, 0.3865, 0.7064]], "relaxed_in": "r²SCAN+rVV10", "before_relaxation": {"source": "a calculated one from the Alexandria database", "space_group": "Ama2", "cell": {"a": 3.884, "b": 22.886, "c": 6.434}, "sites": [["Sc", "4b", 0.25, 0.1755, 0], ["Al", "4b", 0.25, 0.3692, 0.0756], ["Se", "4b", 0.25, 0.0826, 0.7263], ["Se", "4b", 0.25, 0.2747, 0.2501], ["Se", "4b", 0.25, 0.3782, 0.7082]]}}, "values": {"formation_energy_eV_per_atom": -1.467, "energy_above_hull_meV_per_atom": 25, "cohesive_energy_eV_per_atom": 4.68, "band_gap_eV": 1.82, "gap_is_direct": true, "least_direct_gap_eV": 1.82, "density_g_per_cm3": 3.89, "volume_Å3_per_atom": 26.4, "magnetic_order": "none", "dimensions_of_bonding": 2, "is_polar": true, "nearest_neighbours_Å": {"Al–Se": 2.35, "Sc–Se": 2.65}, "neighbours": {"Sc": "6 Se at 2.65 to 2.75 Å [ScSe₆ octahedron, angles 87 to 95°]", "Al": "4 Se (1 at 2.35, 2 at 2.41 and 1 at 2.42 Å) [AlSe₄ tetrahedron, angles 102 to 124°]", "Se1": "2 Al at 2.41 Å (107° apart) and 1 Sc at 2.73 Å", "Se2": "1 Al at 2.42 Å and 3 Sc (1 at 2.74 and 2 at 2.75 Å)", "Se3": "1 Al at 2.35 Å and 2 Sc at 2.65 Å"}, "shortest_distances_of_other_pairs_Å": {"Sc–Al": 3.49, "Sc–Sc": 3.86, "Al–Al": 3.86}, "lowest_mixture_of_other_formulas": [{"formula": "Sc2Se3", "space_group": "Fddd", "share_of_atoms": 0.5, "formation_energy_eV_per_atom": -1.976, "structure_is_from": "the Materials Project"}, {"formula": "Al2Se3", "space_group": "Pnma", "share_of_atoms": 0.5, "formation_energy_eV_per_atom": -0.996, "structure_is_by_analogy": true}], "energy_above_that_mixture_meV_per_atom": 19}, "notes_on_the_results": {"notes": ["In a separate calculation of its elastic constants at 0 K, a strain lowered the structure's energy, so it came out mechanically unstable. These values are for it undistorted.", "Through its 6 Se, Sc shares edges with 2 Sc and 2 Al, and corners with 4 Sc (Sc–Se–Sc 132°) and 3 Al. Through its 4 Se, Al shares edges with 2 Sc, and corners with 3 Sc and 2 Al (Al–Se–Al 107°).", "The strongest bonds, judged by their lengths, form layers, and the shortest contact between those is Se–Se at 3.74 Å.", "The crystal lies 25 meV per atom above another structure of this formula, one built by analogy with a form of ScGaSe₃, in space group Pnma. That structure has a formation energy of −1.492 eV per atom and 25.9 Å³ per atom, and is listed with 20 atoms in its primitive cell. On its own mesh of k-points, that structure's gap is 2.0 eV in r²SCAN+rVV10.", "The Al₂Se₃ in the mixture lies 5 meV per atom below a measured form, which is in space group Cc (COD 2310488).", "No moments survive from a start with parallel spins.", "The band gap is direct, at Γ."]}, "run_times": {"relaxation_and_ground_state": ["The learned potential PET-MAD, first guess at the structure, which DFT may not use (10 atoms): 13 s on 4 vCPUs (AMD EPYC).", "r²SCAN+rVV10 single point (10 atoms, 36 k-points, spin-polarised): 11 s on 4 vCPUs (AMD EPYC).", "r²SCAN+rVV10 relaxation (10 atoms, 36 k-points, 8 steps): 27 s on 4 vCPUs (AMD EPYC).", "r²SCAN+rVV10 relaxation (10 atoms, 144 k-points, 3 steps): 11 s on 16 vCPUs (AMD EPYC).", "r²SCAN+rVV10 single point with band energies (10 atoms, 36 k-points, bands at 61 k-points): 9 s on 16 vCPUs (AMD EPYC).", "r²SCAN+rVV10 single point with band energies (10 atoms, 36 k-points, bands at 9 k-points): 11 s on 4 vCPUs (AMD EPYC).", "Together these used 9.5 vCPU-minutes."]}}